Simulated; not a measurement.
{"formula": "BaWO4", "space_group": "I4_1/a", "property": "relaxed structure and ground state", "method": {"name": "PBE", "program": "dft", "in_general": "The crystal is relaxed with density functional theory in a plane-wave PAW code, using PBE, a GGA functional, with spin. DFT starts from a learned potential's guess (PET-MAD or PET-OMat) where that lies near the starting structure, and from the starting structure too where the guess goes far. A few collinear magnetic orders are tried wherever a moment survives, and the relaxation keeps the starting symmetry unless such an order lowers it. All this is at 0 K, for perfectly ordered crystals, without zero-point energy, spin–orbit coupling, a Hubbard U or long-range dispersion forces."}, "values": {"volume_Å3_per_atom": 17.35, "density_g_per_cm3": 6.14, "formation_energy_eV_per_atom": -2.684, "band_gap_eV": 4.72, "least_direct_gap_eV": 4.74, "magnetic_order": "none"}, "structure": {"origin_choice": 2, "cell": {"a": 5.689, "c": 12.867}, "sites": [["Ba", "4a", 0, 0.25, 0.125], ["W", "4b", 0, 0.25, 0.625], ["O", "16f", 0.1213, 0.0175, 0.7028]], "relaxed_in": "PBE", "starting_structure": "a calculated one from the Materials Project", "before_relaxation": {"space_group": "I4_1/a", "origin_choice": 2, "cell": {"a": 5.667, "c": 12.739}, "sites": [["Ba", "4a", 0, 0.25, 0.125], ["W", "4b", 0, 0.25, 0.625], ["O", "16f", 0.1255, 0.0193, 0.7036]]}}, "notes_on_the_results": {"notes": ["Relaxed BaWO₄: space group I4_1/a, 12 atoms in the primitive cell, 17.35 Å³ per atom, 6.14 g/cm³", "Neighbours: Ba has 8 O (4 at 2.78 and 4 at 2.82 Å) [BaO₈ triangular dodecahedron]. W has 4 O at 1.80 Å [WO₄ tetrahedron]. O has 1 W at 1.80 Å and 2 Ba at 2.78 and 2.82 Å.", "Formation energy: −2.684 eV per atom, from bcc Ba (space group Im-3m), bcc W (space group Im-3m) and O₂ molecules.", "Magnetism: no moments survive from a start with parallel spins.", "Band gap (PBE): 4.72 eV, indirect, from Γ to the zone-boundary point k = (0, 0, 1). The least direct gap is 4.74 eV, at Γ. Here k is in the reciprocal axes of the conventional cell."]}, "run_times": {"this_calculation": ["PBE single point, 2 runs (12 atoms): 16 s (4×4×4 k-mesh, spin-polarised) and 16 s (200 k-points) on 4 vCPUs (Intel Xeon).", "PBE relaxation (12 atoms, 4×4×4 k-mesh, 5 steps): 17 s on 4 vCPUs (Intel Xeon).", "PBE single point with band energies, 2 runs (12 atoms, 4×4×4 k-mesh): 5 s (bands at 6 k-points) and 9 s (bands at 44 k-points) on 4 vCPUs (Intel Xeon).", "Together these used 4.2 vCPU-minutes."]}}